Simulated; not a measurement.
{"formula": "Sc3MgCo", "space_group": "P2_1/m", "property": "electric field gradients and quadrupole couplings", "method": {"name": "r²SCAN", "program": "dft", "known_error": "In our tests on 74 crystals, none a known magnet or with a U, 83 quadrupole couplings lay typically 10% from the measured ones, but small ones can be far off, and in four salts with nearly degenerate d orbitals Fe's Mössbauer splittings were mostly 1.6 to 3 times too large."}, "notes": ["The gradients are for atoms at rest. Vzz is the tensor's principal value of largest size. A coupling is the size of eQVzz/h, for the isotope's tabulated quadrupole moment Q (Stone, IAEA, INDC(NDS)-0833, 2021). A site's number counts its element's sites in the structure's order.", "The gradients are those of the magnetic state, whose order, uneven filling of the orbitals or slight distortion can give a site a gradient or an asymmetry that the structure's symmetry forbids. Where it makes a site's atoms differ, the largest is given. An NQR line leaves out the hyperfine field of that order, which would split it.", "The remaining notes are on the crystal's structure and ground state.", "r²SCAN puts the magnetic metals Cr, Fe and Co too low in energy beside many of their compounds, so one that has been made can seem unstable, most of all where that element is among its competing phases.", "r²SCAN can give a metal moments that are too large, or that the real one lacks, and can choose the wrong order."], "caution": "Some of these results are doubtful; see the notes after them.", "structure": {"cell": {"a": 8.211, "b": 3.326, "c": 8.83, "beta": 116.51}, "sites": [["Sc", "2e", 0.0207, 0.25, 0.1755], ["Sc", "2e", 0.6405, 0.25, 0.788], ["Sc", "2e", 0.7848, 0.25, 0.459], ["Mg", "2e", 0.3217, 0.25, 0.8869], ["Co", "2e", 0.3842, 0.25, 0.4392]], "relaxed_in": "r²SCAN", "starting_structure": "a calculated one from the Alexandria database"}, "values": {"sites": {"Sc1": {"Vzz_1e21_V_per_m2": -2.87, "asymmetry": 0.16, "Vzz_axis": "at 13° to its shortest bond (to Co)", "isotope": "45Sc", "quadrupole_coupling_size_MHz": 15.3, "highest_NQR_line_MHz": 3.26}, "Sc2": {"Vzz_1e21_V_per_m2": -1.63, "asymmetry": 0.76, "Vzz_axis": "at 46° to its shortest bond (to Co)", "isotope": "45Sc", "quadrupole_coupling_size_MHz": 8.65, "highest_NQR_line_MHz": 1.74}, "Sc3": {"Vzz_1e21_V_per_m2": 1.61, "asymmetry": 0.22, "Vzz_axis": "at 88° to its shortest bond (to Co)", "isotope": "45Sc", "quadrupole_coupling_size_MHz": 8.56, "highest_NQR_line_MHz": 1.82}, "Mg": {"Vzz_1e21_V_per_m2": 0.18, "asymmetry": 0.63, "isotope": "25Mg", "quadrupole_coupling_size_MHz": 0.887, "highest_NQR_line_MHz": 0.25}, "Co": {"Vzz_1e21_V_per_m2": -5.21, "asymmetry": 0.57, "isotope": "59Co", "quadrupole_coupling_size_MHz": 53.0, "highest_NQR_line_MHz": 11.0}}}, "ground_state": {"method": "r²SCAN", "program": "dft", "energy_above_hull_meV_per_atom": 136, "magnetic_order": "ferromagnetic", "kind_of_order_is_decided_in_this_method": false}, "notes_on_the_results": {"notes": ["At Mg and Co, a coarser mesh of k-points may change the gradient by up to a quarter, or by 0.04 × 10²¹ V/m² where it is small.", "The remaining notes are on the crystal's structure and ground state.", "The magnetic order is undecided, since the lowest states are too close to rank with confidence."]}, "run_times": {"this_property": ["r²SCAN single point with electric field gradients, 2 runs (10 atoms, spin-polarised): 93 s (840 k-points) and 6.0 min (1,872 k-points) on 16 vCPUs (Intel Xeon)."]}}